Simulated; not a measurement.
{"material": "amorphous Zn₆₂Sn₃₈ oxide", "family": "amorphous oxide semiconductors", "design": {"base": "Zn", "second": "Sn", "second_percent": 38, "third": null, "third_percent": 0, "fourth": null, "fourth_percent": 0}, "nominal_atomic_percent": {"O": 57.98, "Sn": 15.97, "Zn": 26.05}, "method": "One cell of this glass, which learned potentials quenched from the melt and DFT then relaxed. One cell's values scatter about the glass's. Springs kept the hot anions from pairing. So fast a quench leaves more disorder than a real glass has, and the composition may really crystallise or unmix. VASP then calculated the cells in r²SCAN+rVV10 at one k-point, without spin. A cell counts as relaxed if no force is over 0.15 eV/Å. A learned potential proposes how the ions follow a strain or a field, and directions in which it slides are pinned. That can leave one cell's modulus a fifth too high. The moduli are Voigt's averages, an upper bound. Neighbours are counted within 1.32 times the cation's usual distance to its three nearest anions, and their means are over the cations. The mean bond length averages each kind of bond's median. The formation energy is from the elements' crystals and molecules, whose runs had their own cutoff and k-meshes, with no correction. The electrons' responses are plain r²SCAN's. ε∞ is from our DFT code, by perturbation theory on a 3×3×3 mesh, with the cells as VASP had relaxed them. The ions' part of κ is VASP's, with Born charges from a finite field at one k-point. The spectrum is VASP's, of independent electrons on a 3×3×3 mesh, with the empty bands raised by HSE06's shift. Tauc's line is fitted where α is 30,000 to 200,000 per cm, and no gap is given where it ends well below the cells' lowest transitions. The index is at 633 nm, from our DFT code's ε∞, with that spectrum's dispersion.", "check_against_measurements": {"summary": "Against measurements on dense films and bulk glasses of oxides and oxynitrides, this method's mean error, and its root-mean-square error in a change, were: density 1% low and 5% (45 cases); Young's modulus 18% low and 21% (29 cases); index 1% high and 3% (34 cases); dielectric constant κ 3% low and 37% (76 cases); Tauc gap 13% low and 23% (31 cases, and 1 with no value). Over amorphous materials of all sorts, they were 1% high and 2% for 50 bond lengths, and 1% high and 13% for 53 coordination numbers. No formation energy or thermal conductivity was compared. Those cases had ε∞ from VASP's finite field at one k-point, so the index and κ with our DFT code's ε∞ haven't been compared with measurements.", "properties": {"density": {"bar": "met", "least_change_taken_as_resolved": "12%"}, "Young's modulus": {"bar": "missed, with an error in a change of 21% (23% among films), against a bar of 11% and 64% for predicting no change", "least_change_taken_as_resolved": "26%"}, "refractive index": {"bar": "missed, with an error in a change of 4.1% among films, against a bar of 3.5% and 19% for predicting no change", "least_change_taken_as_resolved": "7%"}, "dielectric constant κ": {"bar": "missed, with an error in a change of 37% (45% among films), against a bar of 15% and 90% for predicting no change", "least_change_taken_as_resolved": "57%"}, "mean bond length": {"bar": "missed, with an error in a change of 2.7% among films, against a bar of 2% and 22% for predicting no change", "least_change_taken_as_resolved": "4%"}, "mean coordination number": {"bar": "missed, with an error in a change of 13% (15% among films), against a bar of 10% and 69% for predicting no change", "least_change_taken_as_resolved": "17%"}}}, "atoms_in_the_cell": {"O": 58, "Sn": 16, "Zn": 26}, "density_g_per_cm3": 6.224, "youngs_modulus_gpa": 110.83, "mean_coordination": 4.929, "mean_bond_length_angstrom": 2.023, "formation_energy_ev_per_atom": -1.659, "static_dielectric_constant": 15.859, "refractive_index": 2.171, "bulk_modulus_gpa": 113.463, "shear_modulus_gpa": 41.441, "electronic_dielectric_constant": 4.4, "hse06_gap_between_levels_at_gamma_ev": 2.032, "failures": [], "structure_from_the_learned_potential": {"cubic_cell_side_angstrom": 10.678, "positions_angstrom": {"O": [[0.686, 6.341, 10.188], [2.229, 8.524, 6.465], [0.67, 0.226, 5.608], [5.214, 1.467, 1.249], [2.392, 5.57, 7.443], [10.304, 9.643, 3.08], [9.187, 0.334, 7.976], [5.973, 10.446, 6.968], [5.923, 1.913, 8.993], [7.623, 6.97, 0.837], [4.138, 7.858, 4.873], [7.928, 1.389, 1.247], [9.573, 4.662, 1.34], [6.219, 4.981, 8.42], [4.745, 3.405, 3.16], [2.115, 9.056, 3.376], [2.994, 7.805, 9.1], [7.491, 9.667, 2.198], [5.13, 8.591, 1.81], [2.315, 1.312, 2.02], [5.898, 6.23, 3.404], [4.678, 0.002, 4.312], [10.304, 1.76, 2.29], [8.111, 8.176, 8.281], [10.221, 5.344, 7.43], [8.666, 3.085, 6.583], [9.256, 2.55, 9.656], [4.659, 5.452, 6.143], [1.084, 3.77, 9.765], [8.718, 5.733, 9.619], [8.721, 6.74, 3.18], [6.022, 2.983, 5.71], [8.193, 0.604, 4.614], [0.567, 6.919, 2.006], [4.93, 9.759, 9.87], [7.534, 10.15, 9.831], [9.686, 8.792, 5.773], [2.634, 2.299, 4.519], [6.935, 8.429, 4.592], [2.414, 9.412, 0.563], [0.912, 6.93, 4.88], [2.892, 5.147, 4.311], [3.635, 4.673, 9.636], [7.651, 6.055, 6.001], [7.876, 3.283, 3.242], [3.45, 6.376, 1.164], [9.961, 8.661, 0.386], [5.911, 4.334, 0.763], [3.164, 2.019, 9.71], [0.848, 0.104, 9.465], [0.198, 8.38, 8.296], [0.981, 2.656, 7.251], [1.789, 4.246, 1.999], [5.559, 7.219, 9.782], [5.294, 7.844, 7.19], [0.069, 4.012, 4.181], [3.157, 0.036, 7.506], [3.712, 2.763, 6.901]], "Sn": [[0.807, 9.012, 4.934], [0.916, 8.857, 1.752], [5.884, 6.876, 5.393], [1.937, 9.345, 8.387], [9.672, 6.551, 0.712], [9.425, 9.425, 9.239], [6.777, 5.639, 10.208], [1.236, 2.637, 3.081], [2.511, 3.518, 8.344], [4.155, 3.687, 5.065], [8.889, 0.353, 2.694], [4.012, 8.116, 0.171], [2.08, 5.147, 0.272], [6.972, 7.759, 2.576], [6.294, 8.986, 8.533], [2.739, 6.581, 5.701]], "Zn": [[5.585, 1.748, 7.085], [2.135, 1.346, 6.181], [10.601, 1.621, 8.519], [0.879, 6.519, 8.263], [1.107, 5.621, 3.393], [6.448, 2.806, 2.108], [4.477, 6.1, 8.258], [7.766, 1.415, 9.211], [7.84, 2.565, 4.945], [4.884, 2.91, 10.447], [4.319, 0.669, 9.01], [9.25, 2.823, 0.948], [4.029, 9.105, 3.315], [4.611, 5.21, 2.341], [10.393, 3.88, 6.118], [9.949, 4.271, 9.096], [4.079, 1.363, 2.892], [6.493, 10.316, 4.93], [9.411, 0.031, 6.091], [2.06, 0.872, 0.212], [8.831, 7.391, 4.945], [8.944, 4.808, 3.207], [4.184, 9.496, 6.194], [8.691, 6.49, 7.642], [7.153, 4.237, 6.948], [6.401, 10.641, 0.816]]}}, "structure_relaxed_by_dft": {"cubic_cell_side_angstrom": 10.65, "positions_angstrom": {"O": [[0.685, 6.357, 10.152], [2.225, 8.508, 6.444], [0.668, 0.242, 5.577], [5.184, 1.456, 1.233], [2.356, 5.536, 7.394], [10.27, 9.617, 3.069], [9.147, 0.34, 7.95], [5.959, 10.404, 6.95], [5.895, 1.917, 8.968], [7.605, 6.965, 0.836], [4.137, 7.832, 4.862], [7.898, 1.397, 1.228], [9.59, 4.661, 1.346], [6.225, 4.976, 8.396], [4.74, 3.379, 3.156], [2.112, 9.036, 3.371], [3.001, 7.769, 9.068], [7.456, 9.647, 2.196], [5.114, 8.552, 1.816], [2.301, 1.262, 2.033], [5.89, 6.196, 3.4], [4.661, 0.005, 4.322], [10.279, 1.747, 2.268], [8.091, 8.153, 8.257], [10.172, 5.325, 7.39], [8.656, 3.035, 6.579], [9.226, 2.546, 9.629], [4.643, 5.424, 6.135], [1.066, 3.777, 9.735], [8.7, 5.722, 9.604], [8.722, 6.739, 3.159], [6.016, 2.963, 5.691], [8.169, 0.61, 4.588], [0.592, 6.902, 1.989], [4.915, 9.729, 9.854], [7.513, 10.118, 9.811], [9.655, 8.782, 5.771], [2.622, 2.304, 4.523], [6.925, 8.399, 4.589], [2.412, 9.382, 0.543], [0.895, 6.907, 4.862], [2.922, 5.156, 4.259], [3.623, 4.686, 9.601], [7.64, 6.011, 5.97], [7.86, 3.289, 3.222], [3.432, 6.365, 1.165], [9.931, 8.658, 0.39], [5.898, 4.318, 0.767], [3.138, 2.033, 9.697], [0.824, 0.1, 9.444], [0.198, 8.362, 8.264], [0.984, 2.651, 7.227], [1.831, 4.206, 1.989], [5.558, 7.204, 9.769], [5.288, 7.803, 7.176], [0.075, 3.993, 4.165], [3.15, 0.039, 7.507], [3.714, 2.748, 6.893]], "Sn": [[0.796, 8.993, 4.921], [0.919, 8.846, 1.744], [5.876, 6.842, 5.385], [1.937, 9.313, 8.375], [9.648, 6.549, 0.715], [9.401, 9.408, 9.211], [6.762, 5.622, 10.192], [1.235, 2.612, 3.073], [2.502, 3.52, 8.319], [4.151, 3.67, 5.058], [8.857, 0.354, 2.674], [4.006, 8.088, 0.174], [2.059, 5.146, 0.271], [6.955, 7.736, 2.576], [6.277, 8.958, 8.515], [2.729, 6.569, 5.678]], "Zn": [[5.563, 1.727, 7.062], [2.142, 1.335, 6.177], [10.563, 1.625, 8.482], [0.853, 6.495, 8.222], [1.11, 5.598, 3.371], [6.428, 2.804, 2.096], [4.469, 6.094, 8.237], [7.734, 1.418, 9.186], [7.826, 2.568, 4.923], [4.858, 2.922, 10.425], [4.302, 0.677, 9.025], [9.227, 2.832, 0.937], [4.02, 9.074, 3.311], [4.535, 5.207, 2.385], [10.372, 3.862, 6.095], [9.906, 4.258, 9.055], [4.074, 1.353, 2.886], [6.488, 10.285, 4.913], [9.379, 0.056, 6.07], [2.038, 0.878, 0.215], [8.823, 7.365, 4.942], [8.932, 4.807, 3.208], [4.175, 9.484, 6.172], [8.636, 6.458, 7.624], [7.15, 4.192, 6.946], [6.371, 10.611, 0.805]]}}, "run_times": ["r²SCAN response to a field in our DFT code, 4 runs (100 atoms): 29 to 33 s each on one H100."]}